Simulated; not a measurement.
{"formula": "In2Se3", "space_group": "P-3m1", "property": "a calculation that gave no result", "of": {"calculation": "band gap's change with temperature"}, "method": {"name": "the non-adiabatic theory of Allen, Heine and Cardona, with r²SCAN's electrons and harmonic phonons from displaced atoms in a supercell", "program": "VASP 6.6.1, and our DFT code for the ground state and the response to a field"}, "notes": ["The remaining notes are on the crystal's structure and ground state.", "A real form can lie above another if it is made at high pressure or temperature. DFT can also misrank two forms, as r²SCAN puts rutile above anatase, and hcp Co above bcc."], "caution": "Some of these results are doubtful; see the notes after them.", "structure": {"cell": {"a": 3.955, "c": 9.548}, "sites": [["In", "2d", "1/3", "2/3", 0.1947], ["Se", "1a", 0, 0, 0], ["Se", "2d", "1/3", "2/3", 0.6661]], "relaxed_in": "r²SCAN+rVV10", "starting_structure": "a calculated one from the Materials Project"}, "ground_state": {"method": "r²SCAN+rVV10", "program": "our DFT code", "energy_above_hull_meV_per_atom": 20, "magnetic_order": "none"}, "notes_on_the_results": {"notes": ["In r²SCAN it has an imaginary phonon, of 9i meV, away from Γ, so there are no harmonic vibrations to average over.", "The vibrations are calculated without rVV10, in the cell that was relaxed with it, so this may come from the calculation and not from the crystal.", "The gap is narrower than any on which the supercell's one wave vector has been tested, so that may screen the vibrations wrongly.", "The remaining notes are on the crystal's structure and ground state.", "The crystal lies 20 meV per atom above another structure of this formula, one built by analogy with a form of In₂S₃, in space group I4_1/amd.", "In r²SCAN+rVV10, a gap as narrow as this crystal's is often half the real one, or less."]}, "run_times": {"this_calculation": ["Our DFT code, r²SCAN single point (5 atoms, 243 k-points): 8 s on 4 vCPUs (Intel Xeon).", "Our DFT code, r²SCAN DFPT permittivity and Born charges with their ground state (5 atoms, 243 k-points, 1,176-point k-mesh for the field's response in a reduced basis): 3.1 min on 16 vCPUs (Intel Xeon).", "The learned potential PET-OMAD, relaxation, and quasi-harmonic phonons in supercells (5-atom unit cell): 45 s on 4 vCPUs (Intel Xeon).", "The learned potential PET-MAD, relaxation, and quasi-harmonic phonons in supercells (5-atom unit cell): 49 s on 4 vCPUs (Intel Xeon)."]}}